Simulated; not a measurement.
{"formula": "Pd5Cu2Au4", "space_group": "C2/m", "property": "orbital make-up of the electronic states", "method": {"name": "r²SCAN, with Löwdin's projections of the states", "program": "our DFT code", "known_error": "In our tests on 61 crystals, our DFT code and VASP agreed within 0.05 eV on a centre and 1 point on a share nine times in ten, but another choice of orbitals often changes a share by 10 to 60% of itself, and typically moves a centre by 0.1 eV, or by 0.3 for an early metal's d and 0.7 for a metal's p."}, "notes": ["Our DFT code projects the states on free atoms' orbitals, made orthogonal by Löwdin's method, and our own script averages over energy, so counts and shares are approximate.", "A shell's centre is the mean energy of the middle 80% of its filled states, over all its element's atoms, and its marks are the means around their 10% and 90% points. Its count includes its share of the bonds, so a formally empty shell has one too.", "Energies are from the Fermi level, and states are counted down to −12 eV. A shell may have gaps between its marks, so its centre is a mean and needn't be a level. Weight in a distant band can pull a mark far out, and the centre too.", "Densities of states are of both spins, and are converged to about 5%, except beside narrow peaks and in dips. Those at the Fermi level are averaged over about 0.1 eV, so beside a steep edge they take in its tail.", "The rest of the states lies in shells that aren't named, such as most elements' outer s, or in no orbital, as between the atoms. Most metals' empty p shells aren't projected on, so their neighbours' counts and shares take in part of that weight.", "These states are calculated without spin–orbit coupling, which would split Au 5d."], "structure": {"cell": {"a": 14.285, "b": 3.918, "c": 6.213, "beta": 104.49}, "sites": [["Pd", "2a", 0, 0, 0], ["Pd", "4i", 0.2724, 0, 0.371], ["Pd", "4i", 0.365, 0, 0.8092], ["Cu", "4i", 0.0925, 0, 0.4494], ["Au", "4i", 0.1813, 0, 0.9041], ["Au", "4i", 0.4562, 0, 0.2802]], "relaxed_in": "r²SCAN", "starting_structure": "a calculated one from the Alexandria database"}, "values": {"filled_shells": {"Pd 4d": {"electrons_per_atom": 9.4, "centre_eV": -2.24, "lower_mark_eV": -4.7, "upper_mark_eV": -0.5}, "Cu 3d": {"electrons_per_atom": 9.8, "centre_eV": -1.99, "lower_mark_eV": -3.5, "upper_mark_eV": -0.9}, "Au 5d": {"electrons_per_atom": 9.7, "centre_eV": -4.19, "lower_mark_eV": -5.8, "upper_mark_eV": -1.6}}, "states_at_the_fermi_level_per_eV_per_atom": 0.48, "mean_states_per_eV_per_atom_in_ranges_from_the_fermi_level": {"−1.5 to 0 eV": 1.63, "−0.3 to 0 eV": 0.76, "0 to 0.3 eV": 0.35, "0 to 1.5 eV": 0.29}, "shares_at_the_fermi_level_percent": {"Pd 4d": 65, "Au 5d": 9, "Cu 3d": 5, "the rest": 20}, "states_at_the_fermi_level_per_eV_per_atom_of_its_element": {"Pd 4d": 0.68, "Cu 3d": 0.14, "Au 5d": 0.12}}, "ground_state": {"method": "r²SCAN", "program": "our DFT code", "energy_above_hull_meV_per_atom": 33, "magnetic_order": "none"}, "notes_on_the_results": {"notes": ["Within 1.5 eV of the Fermi level the density of states, per eV and atom and averaged over about 0.1 eV, is highest (2.13) at −0.80 eV. Within 1.5 eV of the Fermi level it is lowest (0.25) at +0.70 eV."]}, "run_times": {"this_property": ["Our DFT code, r²SCAN single point with density of states (11 atoms, 600 k-points, 3,179-point k-mesh for the density of states): 93 s on 16 vCPUs (AMD EPYC)."]}}